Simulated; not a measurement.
{"formula": "BiB3O6", "space_group": "P2_1/c", "property": "Bader charges", "method": {"name": "r²SCAN, with Bader's analysis of the density", "program": "our DFT code", "known_error": "In our tests on over 100 crystals, our DFT code's and VASP's mean charges of an element differed by 0.01 e in the median, and by about 0.3 e at most, in perchlorates, where our DFT code's match a calculation with all the electrons."}, "notes": ["Sites are numbered by element in the order of the structure's list, and are given only where an element's atoms differ by 0.05 e or more.", "A Bader charge is not an oxidation state: in a salt it's usually smaller, and in an alloy it also counts how the atoms share the space.", "Our own script averages the atoms' charges, and gives any maximum of the density on a bond between two like atoms of a non-metal or metalloid to those atoms.", "The values leave out spin–orbit coupling.", "The remaining notes are on the crystal's structure and ground state.", "With spin–orbit coupling a gap in r²SCAN is usually too narrow, so it needn't be nearer the real one than the gap without."], "values": {"mean_charges_e": {"Bi": 2.07, "B": 2.44, "O": -1.57}, "charges_of_unlike_sites_e": {"O1": -1.63, "O2": -1.55, "O3": -1.59, "O4": -1.41, "O5": -1.61, "O6": -1.61}, "mean_basin_volumes_Å3": {"Bi": 17.8, "B": 1.1, "O": 11.6}}, "structure": {"cell": {"a": 4.263, "b": 11.713, "c": 7.278, "beta": 91.02}, "sites": [["Bi", "4e", 0.1609, 0.1149, 0.3695], ["B", "4e", 0.2, 0.0926, 0.8687], ["B", "4e", 0.3105, 0.6253, 0.4348], ["B", "4e", 0.319, 0.6614, 0.7941], ["O", "4e", 0.1481, 0.6266, 0.6173], ["O", "4e", 0.1929, 0.5296, 0.3215], ["O", "4e", 0.2117, 0.7223, 0.3246], ["O", "4e", 0.2288, 0.5795, 0.9389], ["O", "4e", 0.3441, 0.1581, 0.7258], ["O", "4e", 0.3559, 0.1162, 0.0411]], "relaxed_in": "r²SCAN", "starting_structure": "a calculated one from the Materials Project"}, "ground_state": {"method": "r²SCAN", "program": "our DFT code", "energy_above_hull_meV_per_atom": 0, "magnetic_order": "none"}, "notes_on_the_results": {"notes": ["The remaining notes are on the crystal's structure and ground state.", "Without spin–orbit coupling, a wide gap in r²SCAN of an oxide of Bi is typically within about 10% of the measured edge of absorption."]}, "run_times": {"this_property": ["Our DFT code, r²SCAN single point with Bader charges (40 atoms, 120 k-points): 27 s on 16 vCPUs (AMD EPYC)."]}}